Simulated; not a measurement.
{"formula": "InAsS3", "space_group": "Pnma", "property": "electronic permittivity and Born charges", "method": {"name": "HSE06 perturbation theory, with the ions held, on the structure from r²SCAN+rVV10", "program": "dft", "known_error": "In our tests of HSE06 on 19 crystals without moments, the electronic permittivity was typically 2% from the measured one, and at worst 35% too low."}, "notes": ["Those differ slightly, which adds to the error of any difference between the runs, and can by itself fail a check.", "The structure's stability wasn't tested in HSE06.", "The remaining notes are on the crystal's structure and ground state.", "The gap in r²SCAN+rVV10 is typically 20 to 30% too narrow, by our tests."], "caution": "Some of these results are doubtful; see the notes after them.", "structure": {"cell": {"a": 9.501, "b": 3.68, "c": 13.216}, "sites": [["In", "4c", 0.1467, 0.25, 0.0414], ["As", "4c", 0.0479, 0.25, 0.634], ["S", "4c", 0.0011, 0.25, 0.8794], ["S", "4c", 0.1583, 0.25, 0.4807], ["S", "4c", 0.3162, 0.25, 0.2001]], "relaxed_in": "r²SCAN+rVV10", "starting_structure": "a guess, made by putting other elements into another crystal's structure, and relaxing or resizing it with learned potentials"}, "values": {"electronic_permittivity": null, "refractive_index": null, "principal_refractive_indices": null, "birefringence": null, "reflectance_below_the_gap": null, "electronic_polarisability_Å3_per_formula_unit": null, "electronic_permittivity_tensor": null, "born_charges_e": null}, "ground_state": {"method": "r²SCAN+rVV10", "program": "dft", "energy_above_hull_meV_per_atom": 43, "magnetic_order": "none"}, "notes_on_the_results": {"notes": ["The numbers that follow are only as calculated, and are too unsure to count as results. The response to a field didn't converge with the k-points of our usual mesh, and no finer one was run.", "Electronic permittivity ε∞, with the ions held: 6.66 along a, 8.46 along b and 5.99 along c, with a mean of 7.04. Well below the gap and above the vibrations, the mean gives a refractive index of 2.653, and the birefringence is 0.460.", "Born charges in e, as means over directions: In +3.42 (principal values +1.77, +3.91 and +4.59), As +2.96 (principal values +1.50, +2.80 and +4.57), S1 −2.24 (principal values −2.48, −2.26 and −2.00), S2 −2.22 (principal values −2.52, −2.40 and −1.74), S3 −1.91 (principal values −3.82, −1.17 and −0.74).", "Where the gap without exact exchange is narrow or closed, as it is here, HSE06's electronic permittivity can be far off.", "The remaining notes are on the crystal's structure and ground state.", "An estimate puts this formula's other structure higher. It rests on a stored DFT result in the DFT code's r²SCAN, shifted by a fit to the scale of the DFT code's r²SCAN+rVV10. Only the shift depends on a structure that a learned potential relaxed."]}, "run_times": {"this_property": ["HSE06 single point (20 atoms, 20 k-points): 33 s on 16 vCPUs (AMD EPYC).", "HSE06 DFPT permittivity and Born charges with their ground state (20 atoms, 20 k-points): 25 min on 32 vCPUs (AMD EPYC).", "r²SCAN DFPT permittivity and Born charges with their ground state (20 atoms, 20 k-points): 2.1 min on 16 vCPUs (AMD EPYC).", "r²SCAN DFPT permittivity and Born charges with their ground state (20 atoms, 60 k-points, further k-points of its own for the field's response): 2.1 min on 16 vCPUs (AMD EPYC).", "Together these used 15 vCPU-hours."]}}